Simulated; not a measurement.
{"formula": "C10H20O2", "space_group": "P2_1", "property": "band gap under pressure", "method": {"name": "r²SCAN+rVV10, from cells of slightly less and more volume with the shape and atoms relaxed, at 0 K", "program": "dft", "known_error": "In our tests of r²SCAN on nine mostly stiff crystals without moments, the gap's dE/d ln V was on average 1.0 eV from the measured one and its dE/dP 7 meV per GPa, though a soft crystal's error per GPa can be many times that."}, "notes": ["Its molecules, chains or layers are only weakly bound to one another, so the modulus, and any slope per GPa, is rough.", "The remaining notes are on the crystal's structure and ground state.", "In a crystal of molecules, the gap in r²SCAN+rVV10 was typically 35 to 45% narrower than by G₀W₀ in our tests."], "structure": {"cell": {"a": 9.061, "b": 6.037, "c": 9.828, "beta": 114.44}, "sites": [["C", "2a", 0.0145, 0, 0.1498], ["C", "2a", 0.1856, 0.0778, 0.2447], ["C", "2a", 0.1852, 0.8217, 0.5853], ["C", "2a", 0.1956, 0.3028, 0.3201], ["C", "2a", 0.2454, 0.1521, 0.7506], ["C", "2a", 0.2926, 0.1143, 0.1604], ["C", "2a", 0.3164, 0.9861, 0.6772], ["C", "2a", 0.3716, 0.3804, 0.3656], ["C", "2a", 0.4403, 0.2365, 0.274], ["C", "2a", 0.4673, 0.8741, 0.7943], ["H", "2a", 0.0147, 0.8377, 0.1009], ["H", "2a", 0.0484, 0.6161, 0.9414], ["H", "2a", 0.0578, 0.4859, 0.7852], ["H", "2a", 0.08, 0.9103, 0.5049], ["H", "2a", 0.1108, 0.4172, 0.2381], ["H", "2a", 0.1393, 0.2313, 0.6643], ["H", "2a", 0.1444, 0.7246, 0.6572], ["H", "2a", 0.161, 0.2949, 0.4142], ["H", "2a", 0.2049, 0.0652, 0.8271], ["H", "2a", 0.2264, 0.7068, 0.5225], ["H", "2a", 0.2287, 0.2213, 0.0634], ["H", "2a", 0.2458, 0.9543, 0.3326], ["H", "2a", 0.3247, 0.9611, 0.1197], ["H", "2a", 0.3555, 0.08, 0.6024], ["H", "2a", 0.3761, 0.5567, 0.3413], ["H", "2a", 0.384, 0.6026, 0.8546], ["H", "2a", 0.4333, 0.2714, 0.9263], ["H", "2a", 0.4445, 0.3597, 0.4854], ["H", "2a", 0.4502, 0.5041, 0.1378], ["H", "2a", 0.4771, 0.6121, 0.6525], ["O", "2a", 0.3564, 0.3232, 0.8268], ["O", "2a", 0.4252, 0.749, 0.897]], "relaxed_in": "r²SCAN+rVV10", "starting_structure": "a measured one from the Crystallography Open Database"}, "values": {"gap_slope_with_pressure_meV_per_GPa": 258, "gap_slope_with_log_volume_eV": -2.95, "least_direct_gap_slope_with_log_volume_eV": -3.07, "hydrostatic_bulk_modulus_GPa": 11.4}, "ground_state": {"method": "r²SCAN+rVV10", "program": "dft", "energy_above_hull_meV_per_atom": 84, "band_gap_eV": 6.01, "magnetic_order": "none"}, "notes_on_the_results": {"notes": ["With 2% less and more volume (steps of 0.02 in ln V), and the shape and atoms relaxed, the pressure changes by +0.25 and −0.20 GPa, which is a bulk modulus of 11.4 GPa. Each 1% of volume changes a by 0.31%, b by 0.29% and c by 0.46%, and the angles too.", "The r²SCAN+rVV10 gap changes by +60 meV when squeezed and by −58 meV when stretched, so dE/d ln V is −2.95 eV and dE/dP is 257.9 meV per GPa.", "The least direct gap changes by +61 meV when squeezed and by −61 meV when stretched, so its dE/d ln V is −3.07 eV and its dE/dP is 268.2 meV per GPa.", "The remaining notes are on the crystal's structure and ground state.", "Its volume ends 6% smaller than in the measured structure from which it began. The calculation leaves out thermal and zero-point expansion."]}, "run_times": {"this_property": ["r²SCAN+rVV10 relaxation in a fixed cell, 9 runs (64 atoms, 80 k-points): from 43 s (3 steps) to 2.0 min (8 steps) on 16 vCPUs (Intel Xeon), summing to 12 min.", "r²SCAN+rVV10 single point with band energies, 3 runs (64 atoms, 24 k-points, bands at 37 k-points): 19 to 29 s each on 16 vCPUs (Intel Xeon), summing to 73 s.", "Together these used 3.4 vCPU-hours."]}}